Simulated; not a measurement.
{"formula": "C8H13ClN4O3", "space_group": "C2", "property": "refractive index and optical absorption", "method": {"name": "r²SCAN+rVV10 by independent particles, moved to HSE06's gap, without excitons, local fields, phonons or spin–orbit coupling", "program": "dft", "known_error": "In our tests on three crystals of molecules or rare-gas atoms the refractive index was 6 to 9% too high, partly because their relaxed cells are denser than the measured ones."}, "notes": ["Local fields, which are strong in a molecule or a molecular ion, would lower the index most along its bonds, and can halve the birefringence, though they hardly changed a carbonate's.", "The onsets rest on HSE06's gap, which is too narrow in such crystals, and leave out excitons, which lower a real edge and so take back much of that error, or reverse it. In our two tests, that gap lay 0.3 and 0.4 eV above the measured edge of absorption.", "Coordinates of k are in the reciprocal axes of the conventional cell.", "The remaining notes are on the crystal's structure and ground state.", "In a crystal of molecules, the gap in r²SCAN+rVV10 was typically 35 to 45% narrower than by G₀W₀ in our tests."], "values": {"refractive_index_at_long_wavelengths": 1.66, "electronic_permittivity": 2.76, "refractive_index_at_589_nm": 1.68, "refractive_index_at_589_nm_by_polarisation": {"along b": 1.54, "at 29° from a": 1.74, "at 47° from c": 1.76}, "birefringence_at_long_wavelengths": 0.2, "birefringence_at_589_nm": 0.213, "abbe_number": 47, "onset_of_direct_absorption_at_1_per_μm_eV": 5.92, "onset_above_band_gap_eV": 0.12, "onset_of_direct_absorption_at_10_per_μm_eV": 6.04, "direct_absorption_at_589_nm_per_μm": 0, "efficiency_of_an_ideal_solar_cell_0.5_μm_thick_by_direct_absorption_percent": 0.0}, "structure": {"cell": {"a": 16.655, "b": 6.795, "c": 9.593, "beta": 107.99}, "sites": [["C", "4c", 0.0186, 0, 0.2095], ["C", "4c", 0.097, 0.9935, 0.3434], ["C", "4c", 0.1038, 0.4737, 0.2336], ["C", "4c", 0.124, 0.5139, 0.4698], ["C", "4c", 0.1299, 0.0885, 0.8434], ["C", "4c", 0.1881, 0.4552, 0.3045], ["C", "4c", 0.1998, 0.1249, 0.7739], ["C", "4c", 0.2416, 0.9285, 0.7574], ["H", "4c", 0.0087, 0.8559, 0.1555], ["H", "4c", 0.0014, 0.5309, 0.3113], ["H", "4c", 0.0302, 0.1032, 0.1303], ["H", "4c", 0.0459, 0.0609, 0.638], ["H", "4c", 0.0692, 0.466, 0.1186], ["H", "4c", 0.1133, 0.5372, 0.5742], ["H", "4c", 0.1738, 0.1916, 0.6661], ["H", "4c", 0.1927, 0.8343, 0.6874], ["H", "4c", 0.197, 0.8185, 0.1869], ["H", "4c", 0.2031, 0.7028, 0.0339], ["H", "4c", 0.2298, 0.3851, 0.8876], ["H", "4c", 0.2337, 0.3551, 0.1367], ["H", "4c", 0.2571, 0.4666, 0.5395], ["O", "4c", 0.0916, 0.0463, 0.4642], ["O", "4c", 0.1463, 0.0838, 0.9778], ["O", "4c", 0.1648, 0.9334, 0.3219], ["N", "4c", 0.0538, 0.0568, 0.7475], ["N", "4c", 0.0657, 0.5102, 0.3387], ["N", "4c", 0.1989, 0.4811, 0.4516], ["N", "4c", 0.238, 0.764, 0.1328], ["Cl", "4c", 0.1172, 0.5687, 0.8412]], "relaxed_in": "r²SCAN+rVV10", "starting_structure": "a measured one from the Crystallography Open Database"}, "ground_state": {"method": "r²SCAN+rVV10", "program": "dft", "energy_above_hull_meV_per_atom": 147, "magnetic_order": "none"}, "notes_on_the_results": {"notes": ["Every transition is moved up by 1.20 eV, which makes the least direct gap 5.88 eV, as in HSE06. The band gap in HSE06 is 5.80 eV, and without phonons nothing is absorbed between the two.", "The transition across r²SCAN+rVV10's least direct gap, at the zone-boundary point k = (1, 0, 0), is weak: its Kane energy 2|p|²/m is 0.01 eV, as a mean over polarisations. The first transition at that point whose mean Kane energy is 1 eV or more lies 1.15 eV higher.", "Some polarisation reaches 1 per μm at 5.89 eV, and at 6.01 eV all of them do, a spread of 0.12 eV. The first polarisation lies at 8° from c and the last along b, 90° apart.", "Up to 13 eV, the mean ε₂, smoothed by 0.1 eV, has 5 peaks, of which the lowest in energy and the most prominent are 2.2 at 6.8 eV, 2.6 at 8.3 eV, 1.7 at 8.9 eV and 2.3 at 10.3 eV."]}, "run_times": {"this_property": ["HSE06 single point with band energies (58 atoms, 15 k-points, bands at 5 k-points): 30 s on 16 vCPUs (AMD EPYC).", "r²SCAN+rVV10 single point with independent-particle optics (58 atoms, 36 k-points, 222 bands, k·p interpolation between the k-points): 50 s on 16 vCPUs (Intel Xeon).", "r²SCAN+rVV10 single point with independent-particle optics (58 atoms, 36 k-points, 1 k-point for the optics, 91 empty bands): 39 s on 16 vCPUs (AMD EPYC).", "Together these used 32 vCPU-minutes."]}}